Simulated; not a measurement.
{"formula": "Cu10In7", "space_group": "C2/m", "property": "electric field gradients and quadrupole couplings", "method": {"name": "r²SCAN", "program": "dft", "known_error": "In our tests on 74 crystals, 83 quadrupole couplings of various elements lay typically 10% from the measured ones, and within 25% four times in five, though small ones can be far off."}, "notes": ["The gradients are for atoms at rest. Vzz is the tensor's principal value of largest size. A coupling is the size of eQVzz/h, for the isotope's tabulated quadrupole moment Q (Stone, IAEA, INDC(NDS)-0833, 2021). A site's number counts its element's sites in the structure's order.", "Spin–orbit coupling is left out, which can move the gradients at and beside In. In our tests it moved some heavy elements' by next to nothing, and Bi's in Bi₂Se₃ by over half."], "caution": "Some of these results are doubtful; see the notes after them.", "structure": {"cell": {"a": 13.801, "b": 11.847, "c": 6.697, "beta": 90.87}, "sites": [["Cu", "4e", 0.25, 0.25, 0], ["Cu", "4h", 0, 0.1107, 0.5], ["Cu", "4i", 0.0487, 0, 0.1668], ["Cu", "4i", 0.3515, 0, 0.3928], ["Cu", "8j", 0.0949, 0.3872, 0.9388], ["Cu", "8j", 0.1073, 0.11, 0.8469], ["Cu", "8j", 0.2045, 0.3865, 0.2746], ["In", "4i", 0.1665, 0, 0.4995], ["In", "4i", 0.2371, 0, 0.0665], ["In", "4i", 0.4647, 0, 0.7185], ["In", "8j", 0.0683, 0.2257, 0.1962], ["In", "8j", 0.1551, 0.2752, 0.6137]], "relaxed_in": "r²SCAN", "starting_structure": "a calculated one from the Materials Project"}, "values": {"sites": {"Cu1": {"Vzz_1e21_V_per_m2": -3.25, "asymmetry": 0.97, "Vzz_axis": "towards a neighbouring Cu", "isotope": "63Cu", "quadrupole_coupling_size_MHz": 17.3, "highest_NQR_line_MHz": 9.9}, "Cu2": {"Vzz_1e21_V_per_m2": 1.8, "asymmetry": 0.94, "Vzz_axis": "along a", "isotope": "63Cu", "quadrupole_coupling_size_MHz": 9.57, "highest_NQR_line_MHz": 5.44}, "Cu3": {"Vzz_1e21_V_per_m2": -2.14, "asymmetry": 0.73, "Vzz_axis": "at 70° to its shortest bond (to Cu)", "isotope": "63Cu", "quadrupole_coupling_size_MHz": 11.4, "highest_NQR_line_MHz": 6.18}, "Cu4": {"Vzz_1e21_V_per_m2": -2.02, "asymmetry": 0.31, "Vzz_axis": "at 54° to its shortest bond (to In)", "isotope": "63Cu", "quadrupole_coupling_size_MHz": 10.7, "highest_NQR_line_MHz": 5.45}, "Cu5": {"Vzz_1e21_V_per_m2": 1.37, "asymmetry": 0.46, "Vzz_axis": "at 69° to its shortest bond (to In)", "isotope": "63Cu", "quadrupole_coupling_size_MHz": 7.29, "highest_NQR_line_MHz": 3.77}, "Cu6": {"Vzz_1e21_V_per_m2": -2.33, "asymmetry": 0.97, "Vzz_axis": "towards a neighbouring Cu", "isotope": "63Cu", "quadrupole_coupling_size_MHz": 12.4, "highest_NQR_line_MHz": 7.09}, "Cu7": {"Vzz_1e21_V_per_m2": -2.25, "asymmetry": 0.14, "Vzz_axis": "towards a neighbouring Cu", "isotope": "63Cu", "quadrupole_coupling_size_MHz": 11.9, "highest_NQR_line_MHz": 5.99}, "In1": {"Vzz_1e21_V_per_m2": -14.6, "asymmetry": 0.92, "isotope": "115In", "quadrupole_coupling_size_MHz": 272, "highest_NQR_line_MHz": 42.0}, "In2": {"Vzz_1e21_V_per_m2": -9.13, "asymmetry": 0.65, "isotope": "115In", "quadrupole_coupling_size_MHz": 170, "highest_NQR_line_MHz": 27.4}, "In3": {"Vzz_1e21_V_per_m2": 12.3, "asymmetry": 1.0, "isotope": "115In", "quadrupole_coupling_size_MHz": 230, "highest_NQR_line_MHz": 35.1}, "In4": {"Vzz_1e21_V_per_m2": -14.0, "asymmetry": 0.6, "isotope": "115In", "quadrupole_coupling_size_MHz": 262, "highest_NQR_line_MHz": 42.4}, "In5": {"Vzz_1e21_V_per_m2": 11.3, "asymmetry": 0.93, "isotope": "115In", "quadrupole_coupling_size_MHz": 211, "highest_NQR_line_MHz": 32.6}}}, "ground_state": {"method": "r²SCAN", "program": "dft", "energy_above_hull_meV_per_atom": 0, "magnetic_order": "none"}, "notes_on_the_results": {"notes": ["At Cu2, a coarser mesh of k-points changes the gradient by 6%.", "At Cu5, a coarser mesh of k-points changes the gradient by 10%.", "At Cu6, a coarser mesh of k-points changes the gradient by 8%.", "At Cu7, a coarser mesh of k-points changes the gradient by 5%.", "By Löwdin's projections, Cu1's d orbitals hold 9.78 electrons, and dxy + dx²−y² − (dxz + dyz)/2 − dz² is +0.01, with z along the axis of Vzz; Cu6's d orbitals hold 9.77 electrons, and dxy + dx²−y² − (dxz + dyz)/2 − dz² is −0.01, with z along the axis of Vzz; Cu7's d orbitals hold 9.75 electrons, and dxy + dx²−y² − (dxz + dyz)/2 − dz² is −0.01, with z along the axis of Vzz. These counts move charge from anions to cations, so they compare only between sites with like neighbours, and to about 0.03 electron. A positive imbalance makes Vzz more positive, but uneven p orbitals, which aren't counted, often outweigh it.", "At In1, In2, In3, In4 and In5, a coarser mesh of k-points may change the gradient by up to a quarter, or by 0.04 × 10²¹ V/m² where it is small.", "Where the asymmetry is near 1, Vzz's sign and axis say little."]}, "run_times": {"this_property": ["r²SCAN single point with electric field gradients, 2 runs (34 atoms): 76 s (90 k-points) and 83 s (192 k-points) on 16 vCPUs.", "r²SCAN single point (34 atoms, 180 k-points): 2.0 min on 16 vCPUs (AMD EPYC).", "Together these used 74 vCPU-minutes."]}}